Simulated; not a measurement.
{"molecule": "W(OH)2", "what": "How dihydroxotungsten ionises, takes up an electron and breaks into ions, in the gas", "formula": "H2O2W", "ligands": {"OH": "hydroxo"}, "about": "Each species is calculated as one molecule in vacuum, in its lowest form found. Molecules are chosen to fill series, and some have never been made.", "series": ["The ions of M(OH)2, in the gas", "The ions of W(OH)X, in the gas", "The ions of WX2, in the gas", "The ions of WOₙ(OH)2, in the gas", "The ions of WF₂₋ₙ(OH)ₙ, in the gas", "The ions of WCl₂₋ₙ(OH)ₙ, in the gas", "The ions of W(OH)ₙ, in the gas", "Ions by the loss of OH from M(OH)2, in the gas", "Ions by the loss of OH from W(OH)X, in the gas", "Ions by the loss of X from W(OH)X, in the gas", "Ions by the loss of X from WX2, in the gas", "Ions by the loss of OH from WOₙ(OH)2, in the gas", "Ions by the loss of OH from W(OH)ₙ, in the gas"], "method": {"program": "PySCF 2.15.1, with density fitting. Our own code converges most of its orbitals, by direct minimisation, moves the atoms, and does some of its sums in a faster order.", "structures": "Relaxed in ωB97X-D3(BJ) and def2-TZVP (def2-SVP on C and H past 12 atoms), with core potentials beyond Kr, and with diffuse s and p functions for an anion. Differences of its forces gave the harmonic vibrations. Hirshfeld's charges and spins rest on spherical, spin-restricted Hartree–Fock atoms in their ground configurations, with fractional fillings.", "search": "A neutral's shapes, conformers and spins were searched with the learned potential OrbMol-v2, and then with DFT. Each ion was relaxed in its likely spins, first in def2-SVP, from the neutral's structure, from forms that the potential proposed and, with up to 8 atoms, from stretched and bent ones. It's the lowest form that any start reached, even if its bonds changed. Other isomers weren't searched for, and may lie lower.", "energies": "Differences of single points on those structures, with all electrons and scalar relativity (X2C), in x2c-TZVPPall with diffuse s, p and d functions (on H, x2c-TZVPall with a diffuse s). Each electronic state is the lowest found in ωB97X-D3(BJ), and the other methods start from it. Open shells are unrestricted, and so is a singlet where that was found to lower it. The main method is ωB97M-V, whose VV10 term is added after convergence, and B2GP-PLYP is a double hybrid. Each species has the spin that is lowest in ωB97M-V, unless all three other functionals put another lower. PBE0, and r²SCAN more so, tend to spread a hole or an extra electron too widely, which makes such ions too stable. An anion counts only if it holds its electron, in ωB97M-V and at its own structure, since the energy of one that doesn't depends on the basis.", "CCSD(T)": "On BHandHLYP's determinant of the same state, in x2c-QZVPPall with diffuse s to f functions (on H, x2c-TZVPPall with diffuse s and p). The empty orbitals are cut to the natural ones with fillings over about 10⁻⁴, and MP2 adds the rest. The valence is correlated, with the outer core of groups 1 to 12 and the filled d shell of groups 13 and 14. It isn't extrapolated to a complete basis.", "shared_terms": "Every method's value includes the same spin–orbit shift, from two-component X2C with Boettger's screening, in a split-valence basis, with 30% exact and 70% non-collinear Slater exchange, whose spin part is scaled where a transition metal's spin would otherwise change. In tests that scaling itself lowered a state by up to 0.14 eV (2% of an ionisation energy), and which states had it isn't recorded. The shift can also miss much of a degenerate level's lowering, which matters most in small radicals of heavy metals. Adiabatic values and thresholds are for 0 K, with the same unscaled zero-point energies. Vertical ones have none. An affinity is positive where the anion lies below the neutral.", "neutrals_whose_search_was_refined_in_PBE0-D3(BJ)_in_dft": ["OH"]}, "checks_against_measurements": ["On 24 measured vertical ionisation energies of transition metals' compounds (d⁰ and d¹⁰ halides and oxides, metallocenes and two carbonyls), ωB97M-V is off by a mean of 0.22 eV (2.3%), which passes the limit of 5% that was set beforehand, as do its trends. It had no case like this one, so this counts as unchecked.", "On 23 measured adiabatic ionisation energies of transition metals' compounds (small oxides, carbonyls, Cp compounds and three monofluorides), ωB97M-V is off by a mean of 0.22 eV (2.9%), which passes the limit of 5% that was set beforehand, as do its trends. It had no case like this one, so this counts as unchecked.", "On 36 measured adiabatic electron affinities of transition metals' compounds (mostly oxides and carbonyls, with only two halides), ωB97M-V is off by a mean of 0.20 eV (9.8%), which passes the limit of 12% that was set beforehand, as do its trends. It had no case like this one, so this counts as unchecked.", "On 14 measured vertical detachment energies (two thirds of them of metal halides' closed-shell anions), ωB97M-V is off by a mean of 0.13 eV (2.7%), but that is too few to judge. It gave no value for 1 more. Its mean signed error is -2.0%, and its largest is 0.22 eV. Its differences between related molecules are 17% off, and 5 of the 5 that are clearly not zero have the right sign. The other methods' mean errors are PBE0-D3(BJ) 11.1% on 14, r²SCAN-D4 15.0% on 14, B2GP-PLYP-D3(BJ) 5.4% on 14, CCSD(T) 1.2% on 14.", "On 16 measured thresholds of dissociative ionisation (of halomethanes, three hydrides and three carbonyls), ωB97M-V is off by a mean of 0.25 eV (2.1%), which passes the limit of 3% that was set beforehand, as do its trends. It had no case like this one, so this counts as unchecked.", "Vertical affinities and the other thresholds have no check of their own."], "check_of_the_search": "120 of these molecules, of up to 25 atoms, were drawn at random and calculated again from other starts, with twice the search. Of 63 main-group ones, 59 kept their ionisation energies and adiabatic affinity within 0.05 eV (about 0.5% of an ionisation energy), and in 1 a value changed by over 0.2 eV or only one search found the ion. Of 57 with a transition metal, 54 kept their ionisation energies and adiabatic affinity within 0.05 eV (about 0.5% of an ionisation energy), and in none a value changed by over 0.2 eV or only one search found the ion.", "check_in_a_second_code": "Psi4 1.11 repeated ωB97M-V's single points for 56 small molecules drawn at random, from its own first guess and with no search for the electronic state. Of 99 adiabatic ionisation energies and affinities, 88 agree within 0.02 eV (about 0.2% of an ionisation energy, or 1% of an affinity), and 9 differ by over 0.1 eV. In 8 of those Psi4's total energies are the higher, as they would be if it stopped in a higher state. The median difference is 0.3 meV. ", "doubts": ["Some of these results are doubtful; see the notes after them."], "ionisation": {"vertical_ionisation_energy": {"eV": {"ωB97M-V": 7.26, "PBE0-D3(BJ)": 6.86, "r²SCAN-D4": 6.63, "B2GP-PLYP-D3(BJ)": 7.04, "CCSD(T)": 7.02}, "agreement": "They agree on its sign, and span 0.63 eV (9% of ωB97M-V's).", "of_which_eV": {"spin–orbit": 0.07}}, "adiabatic_ionisation_energy": {"eV": {"ωB97M-V": 7.22, "PBE0-D3(BJ)": 6.82, "r²SCAN-D4": 6.6, "B2GP-PLYP-D3(BJ)": 7.01, "CCSD(T)": 6.99}, "agreement": "They agree on its sign, and span 0.62 eV (9% of ωB97M-V's).", "of_which_eV": {"zero-point": 0.02, "spin–orbit": 0.07}}, "the_ion's_relaxation_from_the_neutral's_structure_in_ωB97M-V_eV": -0.05, "the_orbital_that_is_emptied_in_ωB97M-V": {"percent_on": {"W 6s": 65, "W 5d": 34}, "rms_radius_Å": 1.7, "without_that_electron_it_is_a": "quartet"}}, "attachment": {"adiabatic_electron_affinity": {"eV": {"ωB97M-V": 0.36, "PBE0-D3(BJ)": 0.49, "r²SCAN-D4": 0.53, "B2GP-PLYP-D3(BJ)": 0.35, "CCSD(T)": 0.52}, "agreement": "They agree on its sign, and span 0.18 eV (50% of ωB97M-V's).", "of_which_eV": {"zero-point": 0.05, "spin–orbit": -0.08}}, "anion's_vertical_detachment_energy": {"eV": {"ωB97M-V": 1.42, "PBE0-D3(BJ)": 1.1, "r²SCAN-D4": 0.99, "B2GP-PLYP-D3(BJ)": 1.29, "CCSD(T)": 1.34}, "agreement": "They agree on its sign, and span 0.43 eV (30% of ωB97M-V's).", "of_which_eV": {"spin–orbit": 0.01}}, "the_extra_electron's_orbital_in_the_relaxed_anion_in_ωB97M-V": {"percent_on": {"W 6s": 67, "W 5d": 24, "beyond the free atoms' filled and partly filled shells": 6}, "rms_radius_Å": 2.2, "without_that_electron_it_is_a": "quintet"}, "notes": ["At the neutral's structure, W(OH)2⁻ isn't bound in these calculations, so no vertical affinity is given."]}, "breaking": {"a_threshold_is": "The least energy that an electron has to bring, for two parts at rest in their lowest forms. An ion can appear later than that, since no barrier or rate of breaking is calculated, and attachment happens only at the molecule's resonances, which aren't calculated either. A negative threshold means that the step gives out energy. To break a bond into neutrals or an ion pair, an electron usually has to excite the molecule first, which can take several eV more than the energy given. Only the breaks that are listed were calculated, and another, such as one within a ligand or the loss of H2 or HX, may need less.", "breaks": [{"parts": [{"species": "W(OH)", "name": "hydroxotungsten", "spins": {"W(OH)": "quartet", "W(OH)⁺": "quintet", "W(OH)⁻": "quintet"}, "in_ωB97M-V_eV": {"adiabatic ionisation energy": 7.5, "adiabatic electron affinity": 0.83}}, {"species": "OH", "name": "hydroxyl radical", "spins": {"OH": "doublet", "OH⁺": "triplet", "OH⁻": "singlet"}, "in_ωB97M-V_eV": {"adiabatic ionisation energy": 12.98, "adiabatic electron affinity": 1.7}}], "thresholds": [{"bond dissociation energy at 0 K": "W(OH)2 → W(OH) + OH", "eV": {"ωB97M-V": 5.44, "PBE0-D3(BJ)": 5.3, "r²SCAN-D4": 5.32, "B2GP-PLYP-D3(BJ)": 5.52, "CCSD(T)": 5.35}, "agreement": "They agree on its sign, and span 0.22 eV (4% of ωB97M-V's).", "of_which_eV": {"zero-point": -0.16, "spin–orbit": -0.17}}, {"dissociative ionisation": "e⁻ + W(OH)2 → W(OH)⁺ + OH + 2 e⁻", "eV": {"ωB97M-V": 12.94, "PBE0-D3(BJ)": 12.45, "r²SCAN-D4": 12.35, "B2GP-PLYP-D3(BJ)": 12.86, "CCSD(T)": 12.78}, "agreement": "They agree on its sign, and span 0.59 eV (5% of ωB97M-V's).", "of_which_eV": {"zero-point": -0.16, "spin–orbit": 0.06}, "dissociation_energy_of_W(OH)2⁺_into_these_in_ωB97M-V_eV": 5.71}, {"dissociative ionisation": "e⁻ + W(OH)2 → W(OH) + OH⁺ + 2 e⁻", "eV": {"ωB97M-V": 18.41, "PBE0-D3(BJ)": 18.25, "r²SCAN-D4": 18.31, "B2GP-PLYP-D3(BJ)": 18.44, "CCSD(T)": 18.27}, "agreement": "They agree on its sign, and span 0.19 eV (1% of ωB97M-V's).", "of_which_eV": {"zero-point": -0.2, "spin–orbit": -0.17}, "dissociation_energy_of_W(OH)2⁺_into_these_in_ωB97M-V_eV": 11.19}, {"dissociative attachment": "e⁻ + W(OH)2 → W(OH)⁻ + OH", "eV": {"ωB97M-V": 4.61, "PBE0-D3(BJ)": 4.37, "r²SCAN-D4": 4.31, "B2GP-PLYP-D3(BJ)": 4.73, "CCSD(T)": 4.44}, "agreement": "They agree on its sign, and span 0.42 eV (9% of ωB97M-V's).", "of_which_eV": {"zero-point": -0.18, "spin–orbit": 0.06}, "dissociation_energy_of_W(OH)2⁻_into_these_in_ωB97M-V_eV": 4.97}, {"dissociative attachment": "e⁻ + W(OH)2 → W(OH) + OH⁻", "eV": {"ωB97M-V": 3.73, "PBE0-D3(BJ)": 3.72, "r²SCAN-D4": 3.71, "B2GP-PLYP-D3(BJ)": 3.78, "CCSD(T)": 3.57}, "agreement": "They agree on its sign, and span 0.21 eV (6% of ωB97M-V's).", "of_which_eV": {"zero-point": -0.16, "spin–orbit": -0.17}, "dissociation_energy_of_W(OH)2⁻_into_these_in_ωB97M-V_eV": 4.09}, {"ion pair": "e⁻ + W(OH)2 → W(OH)⁺ + OH⁻ + e⁻", "eV": {"ωB97M-V": 11.23, "PBE0-D3(BJ)": 10.87, "r²SCAN-D4": 10.74, "B2GP-PLYP-D3(BJ)": 11.13, "CCSD(T)": 11.0}, "agreement": "They agree on its sign, and span 0.49 eV (4% of ωB97M-V's).", "of_which_eV": {"zero-point": -0.16, "spin–orbit": 0.06}}]}], "notes": ["In ωB97M-V the lowest dissociative ionisation here is e⁻ + W(OH)2 → W(OH)⁺ + OH + 2 e⁻, at 12.94 eV. It's the lowest in the other methods too.", "In ωB97M-V the lowest dissociative attachment here is e⁻ + W(OH)2 → W(OH) + OH⁻, at 3.73 eV. It's the lowest in the other methods too."]}, "structures": [{"species": "W(OH)2", "spin": "triplet", "⟨S²⟩_in_ωB97M-V": 2.01, "spins_relaxed": ["singlet", "triplet", "quintet"], "electronic_energies_of_other_low_spins_over_this_one_eV": {"singlet": {"ωB97M-V": 0.35, "PBE0-D3(BJ)": 0.25, "r²SCAN-D4": -0.12, "B2GP-PLYP-D3(BJ)": 0.28, "note": "This is a mixture of spins (⟨S²⟩ is 1.00 in ωB97M-V), so the pure singlet's gap may differ much. It's probably about twice as large."}}, "starts_relaxed": {"by the learned potential": 102, "by DFT": 15}, "in_ωB97X-D3(BJ)": {"parts": [{"part": "W", "count": 1, "Hirshfeld_charge_e": 0.19, "Hirshfeld_spin": 2.02}, {"part": "OH", "count": 2, "distances_Å": {"W–O": 1.83}, "Hirshfeld_charge_e": -0.1, "Hirshfeld_spin": -0.01}], "angles_degrees": {"O–W–O": [180]}, "zero_point_energy_eV": 0.72, "harmonic_wavenumbers_cm⁻¹": "74 74 461 463 474 476 761 814 4006 4011", "atoms_Å": "W 0.000 0.000 0.000; O -1.214 -1.157 -0.732; H -1.846 -1.755 -1.122; O 1.215 1.158 0.729; H 1.852 1.763 1.097"}}, {"species": "W(OH)2⁺", "spin": "quartet", "⟨S²⟩_in_ωB97M-V": 3.76, "spins_relaxed": ["doublet", "quartet"], "starts_relaxed": {"by the learned potential": 40, "by DFT": 8}, "in_ωB97X-D3(BJ)": {"parts": [{"part": "W", "count": 1, "Hirshfeld_charge_e": 0.94, "Hirshfeld_spin": 3.0}, {"part": "OH", "count": 2, "distances_Å": {"W–O": 1.805}, "Hirshfeld_charge_e": 0.03, "Hirshfeld_spin": 0.0}], "angles_degrees": {"O–W–O": [180]}, "zero_point_energy_eV": 0.739, "harmonic_wavenumbers_cm⁻¹": "42 44 572 574 614 616 840 882 3860 3874", "atoms_Å": "W 0.000 0.000 0.000; O -1.201 -1.141 -0.718; H -1.842 -1.751 -1.100; O 1.204 1.137 0.718; H 1.850 1.741 1.101"}}, {"species": "W(OH)2⁻", "spin": "quartet", "⟨S²⟩_in_ωB97M-V": 3.79, "spins_relaxed": ["doublet", "quartet", "sextet"], "electronic_energies_of_other_low_spins_over_this_one_eV": {"doublet": {"ωB97M-V": 0.47, "PBE0-D3(BJ)": 0.42, "r²SCAN-D4": 0.18, "B2GP-PLYP-D3(BJ)": 0.39, "note": "This is a mixture of spins (⟨S²⟩ is 1.43 in ωB97M-V), so the pure doublet's gap may differ much."}}, "starts_relaxed": {"by the learned potential": 60, "by DFT": 10}, "in_ωB97X-D3(BJ)": {"parts": [{"part": "W", "count": 1, "Hirshfeld_charge_e": -0.32, "Hirshfeld_spin": 2.88}, {"part": "OH", "count": 2, "distances_Å": {"W–O": 1.977}, "Hirshfeld_charge_e": -0.34, "Hirshfeld_spin": 0.06}], "angles_degrees": {"O–W–O": [174]}, "zero_point_energy_eV": 0.665, "harmonic_wavenumbers_cm⁻¹": "19 153 486 553 614 621 661 3812 3812", "atoms_Å": "W 0.000 0.000 0.000; O -0.814 -1.015 -1.489; H -0.229 -1.677 -1.875; O 0.629 1.018 1.574; H 1.522 0.792 1.854"}}], "notes_on_the_results": {"doubts": ["The methods disagree on the spin of W(OH)2: the singlet is lower in r²SCAN-D4, by up to 0.12 eV. The relaxed W(OH)2 is taken as the triplet in every method.", "The methods disagree on the spin of W(OH): the sextet is lower in PBE0-D3(BJ) and r²SCAN-D4, by up to 0.45 eV. The relaxed W(OH) is taken as the quartet in every method."]}, "run_times": ["search over shapes, conformers and spins, with the learned potential OrbMol-v2, 2 runs (3 to 5 atoms): 12 to 54 s each on 4 vCPUs (AMD EPYC).", "ωB97X-D3(BJ) relaxations of a neutral species, with its vibrations, and its single points in four functionals and with spin–orbit coupling, and its ions at that structure, its Hartree–Fock orbitals and its dipole in small fields, in PySCF, 3 runs (2 to 5 atoms): 21 to 709 s each on 4 vCPUs (AMD EPYC).", "CCSD(T) in a quadruple-zeta basis, in PySCF, 8 runs (3 to 5 atoms): 116 to 365 s each on 8 vCPUs (AMD EPYC).", "search over the ions' shapes, conformers and spins, with the learned potential OrbMol-v2, 2 runs (3 to 5 atoms): 20 to 42 s each on 4 vCPUs (AMD EPYC).", "ωB97X-D3(BJ) relaxations of a cation, with its vibrations, and its single points in four functionals and with spin–orbit coupling, in PySCF, 3 runs (2 to 5 atoms): 16 to 318 s each on 4 vCPUs (AMD EPYC, Intel Xeon).", "ωB97X-D3(BJ) relaxations of an anion, with its vibrations, and its single points in four functionals and with spin–orbit coupling, in PySCF, 3 runs (2 to 5 atoms): 16 to 612 s each on 4 vCPUs (AMD EPYC, Intel Xeon).", "CCSD(T) in a quadruple-zeta basis, in PySCF, 3 runs (2 atoms): 8 s each on 4 vCPUs (AMD EPYC)."]}